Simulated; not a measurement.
{"formula": "RaMn2F6", "space_group": "P-31m", "property": "magnetic ordering temperature, exchange couplings and magnons", "method": {"name": "r²SCAN+U (U = 1.7 eV on Mn) fit to collinear orders' energies, with a classical Monte Carlo", "program": "The DFT code and UppASD 6.0.2", "known_error": "On oxides and fluorides with a U it was mostly too low, and came within a quarter of the measured ordering temperature for 7 of 9 in our first test but only 1 of 11 in a second, where it gave 0.1 to 2 times the measured one, and it was far too high for a ferromagnetic iodide."}, "notes": ["These values belong to the calculated collinear order, which may well not be the real one, and another order would have others.", "The couplings are from the energies of collinear orders, with the relaxed crystal held. 12 runs were made, in cells of up to 18 atoms. The k-meshes have 32 to 64 points.", "The Curie–Weiss temperature is much rougher than an ordering temperature, and can have the wrong sign where couplings compete.", "A coupling's neighbours are the number of such pairs that an atom of its first site has, on average.", "With the same couplings, quantum spins S would have mean-field and Curie–Weiss temperatures (S + 1)/S times as large as these classical ones.", "With a U the couplings and magnons may still be too strong. Classical spins order too low, which can hide that in the temperature.", "The values leave out spin–orbit coupling.", "The remaining notes are on the crystal's structure and ground state.", "Nearly all the compounds of Ra from which the hull is built are copies of like elements' compounds, so a missing competing phase is likelier than usual.", "In our tests on five chlorides and bromides, the gap in r²SCAN with a U was up to 1.5 eV too narrow. We have tested no fluoride, whose gap may be several eV too narrow.", "r²SCAN+U can choose the wrong magnetic order, or give one to a crystal that really has none."], "caution": "Some of these results are doubtful; see the notes after them.", "values": {"curie_temperature_K": 8.6, "mean_field_temperature_K": 20, "curie_weiss_temperature_K": 20, "model_keeps_the_order": true, "magnon_bandwidth_meV": 4.1, "spin_wave_stiffness_meV_Å2": 1.7, "exchange_stiffness_pJ_per_m": 0.04, "mean_spins_with_what_they_induce_μB": {"Mn": 5.0}, "chief_couplings": [{"pair": "Mn–Mn", "distance_Å": 3.25, "neighbours": 3, "J_meV": 1.69}, {"pair": "Mn–Mn", "distance_Å": 5.63, "neighbours": 6, "J_meV": 0.01}, {"pair": "Mn–Mn", "distance_Å": 6.56, "neighbours": 6, "J_meV": 0.0}]}, "structure": {"cell": {"a": 5.629, "c": 5.697}, "sites": [["Ra", "1a", 0, 0, 0], ["Mn", "2d", "1/3", "2/3", 0.5], ["F", "6k", 0.3783, 0, 0.2933]], "relaxed_in": "r²SCAN+U (U = 1.7 eV on Mn)", "starting_structure": "a guess, made by putting other elements into another crystal's structure, with its cell estimated from like compounds, by learned potentials and a fit to DFT's volumes"}, "ground_state": {"method": "r²SCAN+U", "program": "dft", "energy_above_hull_meV_per_atom": 29, "magnetic_order": "ferromagnetic", "kind_of_order_is_decided_in_this_method": false}, "notes_on_the_results": {"notes": ["They are fitted to E = −Σ J e·e over pairs of unit vectors, so a positive J favours parallel spins. There are 5 couplings, out to 6.6 Å, which take in those of longer bonds. Of the couplings, 2 are too small to tell from none, and taken as none. The fit misses the energies by 0.01 meV per spin, where those energies span 5.1 meV per spin.", "All of one atom's couplings add up to: Mn +5.16 meV.", "In the model this order is stable against every small turn, so no spiral, canting or other order lies lower.", "In one direction its order has next to no stiffness, since its layers or chains are hardly coupled or since couplings cancel, and a lone layer or chain of such spins never quite orders. So the Monte Carlo's figure is only an estimate: the temperature at which the order spreads across the finite sample that was simulated, or across one of its layers. Whether and where the real crystal orders would depend on its anisotropy and on quantum fluctuations, which are left out.", "The magnons are from linear spin-wave theory without anisotropy. Their stiffness is the geometric mean of three principal values that run from 0.15 to 5.6 meV Å².", "The remaining notes are on the crystal's structure and ground state.", "The magnetic order is undecided, since the lowest states are too close to rank with confidence.", "The gap depends on the order: in r²SCAN+U and on the same k-points, another state, with opposed spins and no net moment, has a gap that is 0.24 eV wider."]}, "run_times": {"this_property": ["r²SCAN+U single point, 12 runs (spin-polarised): from 28 s (9 atoms, 4×4×4 k-mesh) to 2.8 min (18 atoms, 36 k-points) on 4 vCPUs (Intel Xeon), summing to 14 min.", "UppASD, classical Heisenberg Monte Carlo temperature scan with the model's ground state and spin waves (2 spins and 15 couplings per cell, supercells of some thousands of spins): 23 s on 16 vCPUs (Intel Xeon).", "Together these used 62 vCPU-minutes."]}}